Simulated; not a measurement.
{"property": "adsorption energy", "adsorbate": "HI", "adsorbate_name": "hydrogen iodide", "adsorbate_formula": "HI", "surface": "bare Ir(111)", "series": ["Adsorption of the hydrogen halides on bare Ir(111), changing the halogen", "Adsorption of HI on the close-packed faces of bare metals, changing the metal"], "definition": "The energy of the slab with one adsorbate, less those of the relaxed clean slab and the free adsorbate, so that a negative one means binding. It has no zero-point, thermal or spin–orbit term.", "method": "Plane-wave PAW DFT, with a dipole correction and Gaussian smearing of 0.2 eV, extrapolated to none. r²SCAN+rVV10 relaxed the slabs at a cutoff of 570 eV with a shifted 2×2 mesh, and their energies are single points with a shifted 3×3 mesh. rev-vdW-DF2, vdW-DF2 and RPBE each relaxed the lowest structure and its references again, with no search of its own (so a looser form may be lower in it) and with the slab scaled to its own lattice, at 510 eV (570 for vdW-DF2). The free adsorbate is in a box, at Γ with 0.01 eV of smearing. The DFT code's cutoffs are the middle of a smooth edge, and its single points have its search for lower electronic states. The slab's runs have no spin.", "slab": "The slab was cut from the bulk crystal, with 4 atomic layers. The lowest 2 are held at the bulk's places. Its cell has 64 Ir, and one adsorbate on one side, which is 0.98 per nm².", "search": "The learned potential PET-MAD with D3 and another learned potential proposed poses from 208 starts and 24 further moves. DFT took a few steps in 12 trials, and went on to relax 5. The search was for the whole molecule, and didn't look for its reactions, whose products may lie much lower. Starts were put in contact, so a barrier may lie between the gas and a structure here.", "known_errors": "Against 16 measured energies of NH₃ and small organic molecules on Cu, Ag, Au and Pt, r²SCAN+rVV10 failed our check. It missed them by 0.22 eV on average (31% of their mean), always binding too strongly, and changes between like cases by 0.22 eV (42%). The other methods' errors in the energies were 11% in rev-vdW-DF2, 34% in vdW-DF2 and 55% in RPBE (4 cases). Against the RPA on its own structures, on Cu, Ru, Mo and TiN, r²SCAN+rVV10 bound molecules more strongly by 0.42 eV on average (44%, in 38 cases), and atoms and radicals by 0.45 eV (12%, in 17). rev-vdW-DF2 did so by 21% and 13%. In 70 random cases, two searches that were at least as thorough as this one differed by over 0.05 eV in five (by up to 1.2 eV, or about 50%), and in a sixth only one of them found a minimum with the molecule whole. So a lower structure is missed in a few per cent or more. In 25 cases, 1.3 to 2 times the area moved the energy by 0.02 eV on average (1%), and 0.19 at most. On ten metallic faces two more held layers moved CO's and O's energies by 0.06 eV on average (2%), and by 0.13 at most. ", "adsorption_energy_eV": {"r²SCAN+rVV10": -0.78, "rev-vdW-DF2": -0.66, "vdW-DF2": -0.33, "RPBE": -0.09}, "lower_product_from_another_start": {"about": "So in r²SCAN+rVV10 the whole adsorbate is at best metastable. The barrier to this wasn't calculated and may be high, and other products may lie lower.", "binding": "It is split into I (bonded to the surface's Ir) and H (bonded to the surface's Ir). Within the adsorbate 1 I–H bond opened.", "energy_from_the_same_zero_eV": {"r²SCAN+rVV10": -2.66, "rev-vdW-DF2": -2.37, "vdW-DF2": -1.72}}, "in_r²SCAN+rVV10": {"geometry": {"about": "A bond here is a distance within 0.4 Å of the sum of two covalent radii, or 0.3 Å with H.", "binding": "Its I is bonded to 1 Ir of the surface.", "bonds_to_the_surface": {"adsorbate I to surface Ir": {"ang": [2.66], "bond_index_ICOBI": [0.37]}}, "height_of_its_lowest_I_over_the_outermost_Ir_ang": 2.73, "its_most_changed_bonds_free_and_adsorbed_ang": {"I–H": [[1.612, 1.639]]}, "largest_move_in_the_slab_but_for_H_ang": {"Ir": 0.08}, "shortest_distance_to_its_periodic_images_ang": 9.35}, "parts_of_the_energy_eV": {"straining_the_slab": 0.07, "straining_the_adsorbate": 0.01, "joining_the_two_in_those_shapes": -0.86}, "rVV10's_term_within_the_whole_eV": -0.31, "bader_charges_e": {"net_on_the_adsorbate's_atoms": 0.25, "at_its_closest_bonds_before_and_after": {"adsorbate I": [0.06, 0.3], "surface Ir": [-0.07, -0.08]}}, "dipole_of_the_free_adsorbate_debye": 0.48, "work_function_clean_and_covered_eV": [5.63, 4.77], "d_band_centre_of_the_clean_site_from_the_fermi_level_eV": {"Ir": -2.32}, "vibrations": {"about": "Harmonic and unscaled. The slab is fixed but for atoms bonded to the adsorbate (unless 6.5 or more times as heavy as their partner), so some modes are partly the slab's. The zero-point change is with all of it fixed. The adsorbed list has only modes with over 12% of their kinetic energy on the adsorbate. Modes against the surface are rough, and those under 100 cm⁻¹ aren't listed.", "free_per_cm": [2319], "adsorbed_per_cm": [2129, 458, 147], "change_of_zero_point_energy_on_adsorption_eV": 0.03}, "other_relaxed_structures": [{"binding": "Its I is bonded to 3 Ir of the surface, in a hollow with no atom of the next layer beneath it.", "closest_bonds": ["adsorbate I to surface Ir, 2.69 Å", "adsorbate I to surface Ir, 2.69 Å"], "energy_from_the_same_zero_eV": -0.68}, {"binding": "Its I is bonded to 3 Ir of the surface, in a hollow with an atom of the next layer beneath it.", "closest_bonds": ["adsorbate I to surface Ir, 2.69 Å", "adsorbate I to surface Ir, 2.70 Å"], "energy_from_the_same_zero_eV": -0.66}], "structure": {"about": "In Å, from the slab's nearest atom, with z along the outward normal.", "cell_ang": [[10.844, 0.0, 0.0], [-5.422, 9.391, 0.0], [0.0, 0.0, 24.0]], "adsorbate": ["I -0.05 0.17 2.66", "H 0.34 -1.36 3.10"], "nearest_atoms_of_the_slab": ["Ir 0.00 0.00 0.00", "Ir 1.37 -2.36 -0.08", "Ir -1.37 -2.36 -0.09", "Ir -1.37 2.38 -0.08", "Ir 1.36 2.38 -0.09", "Ir -2.74 0.00 -0.08", "Ir 2.73 0.00 -0.08", "Ir 0.00 -4.69 -0.08", "Ir 4.06 -2.34 -0.08", "Ir -1.35 0.79 -2.23"]}}, "as_the_other_functionals_relaxed_it": {"rev-vdW-DF2": {"lattice_longer_by_percent": 0.6, "bond_from_its_I_to_Ir_ang": 2.69}, "vdW-DF2": {"lattice_longer_by_percent": 4.0, "bond_from_its_I_to_Ir_ang": 2.92}, "RPBE": {"lattice_longer_by_percent": 1.4, "bond_from_its_I_to_Ir_ang": 2.75}}, "orbital_levels_from_the_vacuum_eV": {"about": "An empty level within 1.2 eV of the vacuum is left out.", "r²SCAN+rVV10": {"free_adsorbate": {"highest_filled": -7.08, "lowest_empty": -1.46}}}, "runs_below": "They are those on the slab with its adsorbate, and any that ran out of memory. The references' had like inputs, and are left out with their warnings. The first steps were stopped after six on purpose, which the DFT code can call a failure.", "run_times": ["relaxations with a learned potential, and not DFT (66 atoms): 12 s on one shared H100.", "search for poses with the learned potential PET-MAD-S 1.6.0 and D3 (66 atoms): 560 s on 16 vCPUs (AMD EPYC).", "r²SCAN+rVV10 first steps from several poses in the DFT code, 4 runs (66 atoms): 209 to 547 s each on 8 vCPUs (AMD EPYC).", "r²SCAN+rVV10 relaxation (66 atoms): 146 s on 8 vCPUs (AMD EPYC).", "r²SCAN+rVV10 forces at displaced structures, for vibrations, in the DFT code (66 atoms): 1,373 s on 8 vCPUs (AMD EPYC).", "r²SCAN+rVV10 single point, 5 runs (66 atoms): 276 to 652 s each on 8 vCPUs (AMD EPYC, Intel Xeon).", "rev-vdW-DF2 relaxation, 2 runs (66 atoms): 89 to 217 s each on 8 vCPUs (AMD EPYC, Intel Xeon).", "rev-vdW-DF2 single point, 2 runs (66 atoms): 185 to 188 s each on 8 vCPUs (Intel Xeon).", "vdW-DF2 relaxation, 2 runs (66 atoms): 154 to 720 s each on 8 vCPUs (AMD EPYC, Intel Xeon).", "vdW-DF2 single point, 2 runs (66 atoms): 93 to 310 s each on 8 vCPUs (AMD EPYC, Intel Xeon).", "RPBE relaxation, 2 runs (66 atoms): 99 to 139 s each on 8 vCPUs (AMD EPYC, Intel Xeon).", "RPBE single point, 2 runs (66 atoms): 75 to 128 s each on 8 vCPUs (AMD EPYC, Intel Xeon)."]}